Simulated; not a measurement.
{"formula": "Bi2TiO5", "space_group": "Cmc2_1", "property": "effective masses", "method": {"name": "r²SCAN without spin–orbit coupling or phonons, as the bare bands' conductivity masses, averaged over each edge's carriers at 300 K", "program": "The DFT code and BoltzTraP2 26.3.1", "known_error": "Without spin–orbit coupling, masses in compounds of Tl, Pb, Bi, Po or At can be far off, and in our tests on two lead chalcogenides were about four times the measured ones or more."}, "notes": ["A carrier's mass is the harmonic mean over directions.", "The distance to the next band is the least at one k-point, among the states within 0.1 eV of the edge.", "Spin–orbit coupling on its heavy atoms can change the masses markedly.", "Coordinates of k are in the reciprocal axes of the conventional cell.", "The remaining notes are on the crystal's structure and ground state.", "With spin–orbit coupling a gap in r²SCAN is usually too narrow, so it needn't be nearer the real one than the gap without."], "caution": "Some of these results are doubtful; see the notes after them.", "values": {"electron_mass_mₑ": 0.59, "electron_masses_by_direction_mₑ": {"along b": 0.46, "along c": 0.57, "along a": 0.88}, "electron_density_of_states_mass_mₑ": 0.58, "effective_density_of_conduction_states_at_300_K_per_cm3": 1.1e+19, "conduction_bottom_at": "Γ", "distance_to_the_next_conduction_band_eV": 0.49, "hole_mass_mₑ": 2.2, "hole_masses_by_direction_mₑ": {"along a": 1.2, "along c": 2.5, "along b": 8.5}, "hole_density_of_states_mass_mₑ": 2.5, "effective_density_of_valence_states_at_300_K_per_cm3": 1e+20, "valence_top_at": "Γ", "distance_to_the_next_valence_band_eV": 0.13}, "structure": {"cell": {"a": 15.947, "b": 5.596, "c": 5.563}, "sites": [["Bi", "8b", 0.1693, 0.2062, 0], ["Ti", "4a", 0, 0.3085, 0.4529], ["O", "4a", 0, 0.421, 0.7652], ["O", "8b", 0.094, 0.1464, 0.3861], ["O", "8b", 0.2456, 0.03, 0.7121]], "relaxed_in": "r²SCAN", "starting_structure": "a calculated one from the Materials Project"}, "ground_state": {"method": "r²SCAN", "program": "dft", "energy_above_hull_meV_per_atom": 13, "magnetic_order": "none"}, "notes_on_the_results": {"notes": ["With spin–orbit coupling the conduction bottom is at a point near k = (0.17, 0, 0), so the electrons' masses may differ from these.", "The remaining notes are on the crystal's structure and ground state.", "Only estimates put some other structures of this formula higher, so one may still be lower. They rest partly on a stored DFT result in the DFT code's r²SCAN+rVV10, shifted by a fit to the scale of the DFT code's r²SCAN, and partly on a structure that a learned potential relaxed, and DFT didn't.", "Without spin–orbit coupling, a wide gap in r²SCAN of an oxide of Bi is typically within about 10% of the measured edge of absorption."]}, "run_times": {"this_property": ["r²SCAN single point with band energies, 2 runs (16 atoms, 36 k-points): 11 s (bands at 20 k-points) and 27 s (bands at 50 k-points) on 4 vCPUs (AMD EPYC).", "r²SCAN single point with band energies, 4 runs (16 atoms, 36 k-points): from 27 s (bands at 116 k-points) to 71 s (bands at 320 k-points) on 16 vCPUs (AMD EPYC), summing to 2.6 min.", "BoltzTraP2, band interpolation and Boltzmann transport (16 atoms, 6 bands, 363 irreducible k-points): 10 s on 4 vCPUs (AMD EPYC).", "Together these used 45 vCPU-minutes."]}}